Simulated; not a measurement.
{"formula": "Ba2ZnSi2O7", "space_group": "C2/c", "property": "surface energy and band edges", "of": {"face": "(0 0 1)", "termination": "O, with Ba at 0.56 Å and SiO at 1.41 Å beneath it as cut"}, "method": {"name": "r²SCAN on a slab, with HSE06 for the band edges that are marked so", "program": "dft", "known_error": "In our tests on ten faces, ionisation energies were on average 0.4 eV off in HSE06 and 0.8 in r²SCAN, and up to 1.1 and 1.7 too low (MgO), and seven faces' affinities 0.3 and 0.4 eV off on average, and up to 0.9 and 1.2; the surface energy is untested."}, "notes": ["The band edges are the crystal's own, and leave out the face's states in the gap.", "The cut isn't flat, but goes round some atoms.", "The cut breaks 17.7 Ba–O (2.69 to 2.95 Å) and 4.4 Zn–O (1.95 Å) bonds per nm², for the two new faces together.", "The slab is bare and stoichiometric. A learned potential (PET-OMat) chose its cut and starting positions, from which r²SCAN relaxed it, with its middle held. A reconstruction may have been missed.", "The remaining notes are on the crystal's structure and ground state.", "The gap in r²SCAN is typically 20 to 30% too narrow, by our tests."], "values": {"surface_energy_J_per_m2": 1.14, "ionisation_energy_eV": 6.26, "electron_affinity_eV": 1.49, "ionisation_energy_hse06_eV": 7.1, "electron_affinity_hse06_eV": 1.19, "gap_at_face_eV": 3.68, "filled_surface_states_above_valence_top_eV": 0.81, "empty_surface_states_below_conduction_bottom_eV": 0.28, "tensile_surface_stress_averaged_over_directions_N_per_m": 0.3, "outer_atoms_move_out_from_slab_middle_A": {"O": -0.08}}, "structure": {"cell": {"a": 8.44, "b": 10.74, "c": 8.448, "beta": 111.07}, "sites": [["Ba", "8f", 0.2263, 0.0424, 0.4738], ["Zn", "4e", 0, 0.7416, 0.25], ["Si", "8f", 0.1141, 0.2816, 0.1371], ["O", "4e", 0, 0.3333, 0.25], ["O", "8f", 0.0286, 0.3525, 0.9555], ["O", "8f", 0.1093, 0.1323, 0.1322], ["O", "8f", 0.199, 0.1573, 0.7649]], "relaxed_in": "r²SCAN", "starting_structure": "a measured one from the Crystallography Open Database", "slab": {"atoms": 72, "thickness_A": 23.6, "surface_cell": {"a": 6.83, "b": 6.83, "gamma": 103.7}}}, "ground_state": {"method": "r²SCAN", "program": "dft", "energy_above_hull_meV_per_atom": 0, "magnetic_order": "none"}, "notes_on_the_results": {"notes": ["Another cut of this face gives 1.15 J/m²."]}, "run_times": {"this_property": ["The learned potential PET-OMat, first guess at the structure, which DFT may not use (24 atoms): 16 s on 4 vCPUs (AMD EPYC).", "The learned potential PET-OMat, screening and relaxations of candidate slabs, 3 runs (at most 128 atoms): from 4.8 min (1 face) to 10 min (13 faces) on 16 vCPUs, summing to 24 min.", "r²SCAN relaxation in a fixed cell (48 atoms, 6 k-points, cell with vacuum, 7 steps): 44 s on 4 vCPUs (AMD EPYC 9R45).", "r²SCAN relaxation in a fixed cell, 7 runs (cell with vacuum): from 20 s (48 atoms, 4 k-points, 4 steps) to 67 s (144 atoms, 4 k-points, 9 steps) on 16 vCPUs, summing to 4.6 min.", "r²SCAN single point, 5 runs: from 10 s (24 atoms, 36 k-points) to 75 s (48 atoms, 9 k-points, cell with vacuum) on 4 vCPUs, summing to 2.6 min.", "r²SCAN single point, 11 runs: from 9 s (48 atoms, 24 k-points) to 98 s (144 atoms, 6 k-points, cell with vacuum) on 16 vCPUs, summing to 5.3 min.", "r²SCAN single point with band energies, 4 runs (cell with vacuum): from 41 s (72 atoms, 9 k-points, bands at 20 k-points) to 4.2 min (144 atoms, 6 k-points, bands at 14 k-points) on 16 vCPUs, summing to 7.9 min.", "r²SCAN single point with band energies, 2 runs (24 atoms, bands at 1 k-point): 7 s (18 k-points) and 8 s (3×3×3 k-mesh) on 4 vCPUs (AMD EPYC).", "HSE06 single point with band energies (24 atoms, 18 k-points, bands at 1 k-point): 19 s on 16 vCPUs (Intel Xeon).", "HSE06 single point, 4 runs (4 k-points, cell with vacuum): from 38 s (48 atoms) to 3.4 min (96 atoms) on 16 vCPUs (Intel Xeon), summing to 6.1 min.", "Together these used 13 vCPU-hours.", "These runs were for 4 cuts of its faces together."]}}